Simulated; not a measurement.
{"formula": "Y3Ga5O12", "space_group": "Ia-3d", "property": "the elastic constants, and the bulk, shear and Young's moduli", "method": {"name": "small strains, starting from the crystal as relaxed in PBE", "program": "our DFT code", "run_in": "PBE", "as_run": ["Our DFT code strained the relaxed crystal, in PBE."], "in_general": "The cell is strained slightly along each independent direction, its atoms are relaxed, and the elastic constants are read from the stresses, in the ground state's own method and magnetic order. The moduli are Hill's means for a dense polycrystal at 0 K. They say how a perfect crystal gives at first, and nothing of when it yields or breaks. Our DFT code, VASP or ABINIT gives the forces and stresses, and our own scripts fit the constants to them. Outside our DFT code they also relax the atoms, and they correct VASP's stress for its cutoff."}, "notes": ["Our DFT code strained the relaxed crystal, in PBE."], "structure": {"cell": {"a": 12.412}, "sites": [["Y", "24c", 0.125, 0, 0.25], ["Ga", "16a", 0, 0, 0], ["Ga", "24d", 0.375, 0, 0.25], ["O", "96h", 0.0267, 0.0554, 0.6505]], "relaxed_in": "PBE", "starting_structure": "a measured one from the Crystallography Open Database"}, "values": {"bulk_modulus_in_GPa": 154, "shear_modulus_in_GPa": 80, "Young's_modulus_in_GPa": 204}, "notes_on_the_results": {"notes": ["Elastic constants in GPa (atoms relaxed under strains of about 1%): C₁₁ = 251, C₁₂ = 105, C₄₄ = 84.8.", "A polycrystal, by Hill's mean: bulk modulus 154 GPa, shear modulus 79.9 GPa, Young's modulus 204 GPa, Poisson's ratio 0.28."]}, "run_times": {"this_calculation": ["Our DFT code, PBE relaxation in a fixed cell for the elastic constants, 2 runs (80 atoms, 3×3×3 k-mesh, 6 steps): 91 to 92 s each on 16 vCPUs (AMD EPYC)."]}}